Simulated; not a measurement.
{"formula": "FeO", "space_group": "P2_1/m", "property": "relaxed structure and ground state", "method": {"name": "LAK", "program": "VASP 6.6.1", "in_general": "The crystal is relaxed with density functional theory in VASP, a plane-wave PAW code, using LAK, a meta-GGA functional, with spin. DFT starts from a learned potential's guess (PET-MAD or PET-OMat) where that lies near the starting structure, and from the starting structure too where the guess goes far. A few collinear magnetic orders are tried wherever a moment survives, and the relaxation keeps the starting symmetry unless such an order lowers it. All this is at 0 K, for perfectly ordered crystals, without zero-point energy, spin–orbit coupling, a Hubbard U or long-range dispersion forces. VASP gives the energies, forces and stresses, and our own optimiser moves the atoms and the cell, with the stress corrected for the finite cutoff.", "caveats": ["The ground state's runs didn't search the filling of the open d or f shell, so a state of lower energy, perhaps with a gap, may have been missed.", "Real wüstite lacks some of its Fe. This is ideal FeO, starting from the slightly rhombohedral cell that was measured at 10 K."]}, "structure": {"cell": {"a": 3.058, "b": 2.946, "c": 4.424, "beta": 97.12}, "sites": [["Fe", "2e", 0.1971, 0.25, 0.2128], ["O", "2e", 0.2897, 0.25, 0.7258]], "relaxed_in": "LAK", "starting_structure": "a measured one from the Crystallography Open Database", "before_relaxation": {"space_group": "R-3m", "cell": {"a": 3.037, "c": 7.553}, "sites": [["Fe", "3a", 0, 0, 0], ["O", "3b", 0, 0, 0.5]]}}, "values": {"volume_Å3_per_atom": 9.89, "density_g_per_cm3": 6.03, "formation_energy_eV_per_atom": -1.333, "band_gap_eV": 0.0, "magnetic_order": "antiferromagnetic", "net_spin_moment_μB_per_formula_unit": 0.0, "largest_atomic_spin_moment_μB": 3.55}, "measured": ["The calculation began from the structure of COD 9002669 (Fjellvåg et al., American Mineralogist 87, 347, 2002)."], "notes_on_the_results": {"notes": ["Relaxed FeO: space group P2_1/m, 4 atoms in the primitive cell, 9.89 Å³ per atom, 6.03 g/cm³", "The crystal began in space group R-3m with 2 atoms in the primitive cell, and lost some of that symmetry.", "Neighbours: Fe has 6 O (4 at 2.14, 1 at 2.21 and 1 at 2.25 Å) and 2 Fe at 2.57 Å [FeO₆ octahedron, angles 83 to 107°]. O has 6 Fe (4 at 2.14, 1 at 2.21 and 1 at 2.25 Å).", "Formation energy: −1.333 eV per atom, from ferromagnetic bcc Fe (space group Im-3m) and O₂ molecules.", "Magnetism: antiferromagnetic, with no net moment. Spins are parallel out to 3.16 Å, and opposed in all of the Fe–Fe pairs at 3.30 Å and in none at 4.25 Å. The spins form (001) layers 1.9 to 2.5 Å apart, two up and two down. The pairs that O bridges at over 140° are Fe–O–Fe at 4.25 Å (166°), all parallel; and Fe–O–Fe at 4.42 Å (166°), all opposed. The moments within atomic spheres, whose radii are about 0.4 of each atom's shortest bond and so grow with it, are Fe ±3.55, O ±0.25 μB.", "This is the lowest state found from 13 collinear starts. On one structure from earlier in the search, far from the final one, rougher runs with fewer k-points give the states these energies in meV per Fe, by the share of Fe–Fe pairs that are opposed: parallel, 0; none at 2.93 Å, half at 3.15 Å and half at 4.31 Å, +6.2; none at 2.93 Å, all at 3.15 Å and all at 4.31 Å, +24; this order (1/3 at 2.93 Å, 1/3 at 3.15 Å and 1/3 at 4.31 Å), +85. With each relaxed and with the full k-points, this state lies 10.5 meV per Fe below parallel spins. The list leaves out further states, from +106 up.", "This order ends lower than in the list, after a relaxation that strains the crystal by up to 3.5% and shifts atoms by up to 0.22 Å.", "Parallel spins gain 79 meV per Fe by a distortion that changes the crystal's symmetry, to which an opposed order led, and the comparison allows for that.", "Band gap (LAK): none, so it is a metal. The density of states at the Fermi level, averaged over about 0.1 eV, is 0.35 per eV per atom."]}, "run_times": {"this_calculation": ["VASP, LAK single point, 21 runs: from 30 s (2 atoms, 9×9×9 k-mesh, light settings) to 39 min (4 atoms, 392 k-points, spin-polarised, light settings) on 4 vCPUs (AMD EPYC), summing to 2.0 h.", "VASP, LAK single point, 3 runs (8 atoms, spin-polarised): from 5.2 min (675 k-points) to 16 min (616 k-points) on 16 vCPUs (AMD EPYC), summing to 26 min.", "The learned potential PET-OMat, finite-difference Hessian to precondition DFT's relaxation, 18 runs: from 7 s (2 atoms) to 11 s (8 atoms) on 4 vCPUs (AMD EPYC), summing to 2.7 min.", "VASP, LAK relaxation, 17 runs (spin-polarised): from 3.0 min (2 atoms, 13×13×13 k-mesh, 3 steps) to 62 min (8 atoms, 240 k-points, 15 steps) on 16 vCPUs (AMD EPYC), summing to 5.4 h.", "VASP, LAK relaxation (4 atoms, 2,592 k-points, spin-polarised, 7 steps): 27 min on 32 vCPUs (AMD EPYC).", "VASP, LAK single point with band energies (8 atoms, 616 k-points, bands at 415 k-points, spin-polarised): 15 min on 16 vCPUs (AMD EPYC).", "Together these used 121 vCPU-hours."]}}